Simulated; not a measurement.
{"formula": "Nb2O2(Se2O5)(SeO3)2", "space_group": "Pc", "property": "point defect", "of": {"defect": "Ta on Nb's site", "site": ["Nb", "2a", 0.3496, 0.4932, 0.8893]}, "method": {"name": "r²SCAN supercell at one k-point, searched from several starting structures in PBEsol, relaxed in VASP, given its energies by single points in our DFT code, corrected for its size, and set against HSE06's band edges", "program": "VASP 6.6.1 for the supercells' structures, with our DFT code for their energies, our DFT code for the band edges and the permittivity, and pydefect 0.10.1 for the correction", "known_error": "Twenty-nine levels of Ti to Cu, nearly all in tetrahedral semiconductors, were 0.2 eV from measured ones on average, but both in gaps of over 3.5 eV were 0.8 too high, and localised holes were up to 0.8 eV too deep; formation energies were 0.5 eV off for Schottky and Frenkel pairs, nearly all in halides, and a like calculation of neutral oxygen vacancies was 0.8 eV off; those tests had no 4d or 5d guest. All those tests but the oxygen vacancies' had VASP's energies for the supercells, and not our DFT code's. The cells weren't relaxed again in our DFT code, which would usually change the energies only slightly."}, "notes": ["Where Ta has a partly filled d or f shell, its levels are less sure, since r²SCAN misplaces such a shell.", "Spin–orbit coupling is left out, though it is strong in the 5d shell of Ta, so any level or spin that involves that shell is less sure.", "The remaining notes are on the crystal's structure and ground state.", "The gap in r²SCAN is typically 20 to 30% too narrow, by our tests."], "caution": "Some of these results are doubtful; see the notes after them.", "values": {"host_band_gap_eV": 3.71, "stable_charges": null, "transition_levels": [{"charges": "+3/+2", "above_valence_band_eV": null, "below_conduction_band_eV": null}, {"charges": "+2/+1", "above_valence_band_eV": null, "below_conduction_band_eV": null}, {"charges": "+1/0", "above_valence_band_eV": null, "below_conduction_band_eV": null}], "formation_energy_with_fermi_level_at_valence_band_top_eV": {"+3": null, "+2": null, "+1": null, "0": 0.19}, "formation_energy_with_fermi_level_in_mid_gap_eV": 0.19, "growth_for_these_energies": {"favours_the_defect": "most", "chemical_potentials_from_elements_at_0_K_eV": {"Ta": -8.28, "Nb": -7.39}, "in_equilibrium_with": ["O₂ gas at 1000 K and 1 bar", "elemental Se", "solid Ta₂O₃(SeO₃)₂ (structure by analogy)"]}, "unpaired_electrons": {"+3": null, "+2": 0, "+1": 1, "0": 0}}, "structure": {"cell": {"a": 11.461, "b": 6.724, "c": 7.59, "beta": 108.95}, "sites": [["Nb", "2a", 0, 0.0043, 0], ["Nb", "2a", 0.3496, 0.4932, 0.8893], ["Se", "2a", 0.0126, 0.4442, 0.7393], ["Se", "2a", 0.336, 0.0567, 0.1524], ["Se", "2a", 0.6613, 0.4824, 0.4333], ["Se", "2a", 0.6739, 0.0709, 0.7794], ["O", "2a", 0.0034, 0.0781, 0.2282], ["O", "2a", 0.011, 0.2871, 0.5592], ["O", "2a", 0.168, 0.4784, 0.8323], ["O", "2a", 0.1828, 0.0144, 0.0538], ["O", "2a", 0.3327, 0.2156, 0.3279], ["O", "2a", 0.3552, 0.4212, 0.6647], ["O", "2a", 0.3595, 0.2133, 0.9899], ["O", "2a", 0.5305, 0.4727, 0.5034], ["O", "2a", 0.5879, 0.0995, 0.3288], ["O", "2a", 0.6775, 0.246, 0.964], ["O", "2a", 0.7669, 0.4157, 0.626], ["O", "2a", 0.8205, 0.0212, 0.3891], ["O", "2a", 0.9921, 0.287, 0.9028]], "relaxed_in": "r²SCAN", "starting_structure": "a calculated one from the Materials Project"}, "ground_state": {"method": "r²SCAN", "program": "our DFT code", "energy_above_hull_meV_per_atom": 0, "magnetic_order": "none"}, "notes_on_the_results": {"notes": ["Charges from +4 to −2 were calculated, in a supercell of 76 atoms whose images lie 10.1 Å apart. There, at one mean-value k-point, away from Γ, VASP relaxed 23 defect structures with PBEsol, and then, with r²SCAN, the best at each charge that the defect held. A relaxation stops, often at its first step in the second functional, once it is predicted to gain under 4 meV more in the first or 8 meV in the second, and that gain is counted. One that runs out of steps may have up to 50 meV left. The size correction (after Kumagai and Oba) uses a static permittivity of 12.0 to 19.3 by axis. Of two sites it is on the one that is lowest at a charge of 0, by 0.01 eV in PBEsol. Its other charges were started only there, and on another site its levels may differ.", "Aligned by the mean electrostatic potential, HSE06's valence-band top lies 0.57 eV below r²SCAN's, and its conduction-band bottom 0.34 eV above r²SCAN's, whose gap is 2.80 eV with the supercell's settings. Unless it is said below, a deep level stays put while those edges move, so its depth changes by that edge's shift.", "The formation energies and levels are from single points in our DFT code with r²SCAN, at the same k-point, on the structures that VASP relaxed: the perfect cell's and the defect's at charges of +3, +2 and 0, and also as the trapped hole distorts it. The elements' energies are our DFT code's too, as the chemical potentials are. The structures, the spins, the orbitals that decide which states count and the relaxation that follows a capture are VASP's. So are r²SCAN's own gap and band edges above, and the energy by which the perfect crystal traps a carrier, which therefore compares only roughly with the energies here.", "At a charge of 0, it has 6 O at 1.83 to 2.09 Å, where Nb had 6 O at 1.79 to 2.15 Å. At a charge of +3, with one unpaired electron and 90% of the atoms' spin on two O, it has 6 O at 1.83 to 2.19 Å, where Nb had 6 O at 1.79 to 2.15 Å, and lies 0.5 Å off the site, and one O atom has moved 1.5 Å off its site, and two O have formed a bond of 1.36 Å. At a charge of +1 the defect has the localised hole. 26% of its orbital is on one O, with 22% on one Se and 31% in all on three more O nearby. The first O's bond to Se, of 1.64 Å, hardly changes.", "The following capture's numbers are only for information, and aren't settled, since the energy of one of its two charges isn't. At a charge of +1 the defect can capture an electron from the conduction-band bottom, which frees 3.16 eV. The atoms then move, by 3.8 amu^½ Å in mass-weighted distance, and give 0.79 eV to phonons, so the emission peaks at 2.37 eV. Of that relaxation, 0.26 eV is the correction for the cell's size, mostly for the ions' polarisation beyond it. The motion and its forces are only those within the cell. By the forces that set off that motion, the phonons' mean energy is 64 meV, and so the Huang–Rhys factor is 12. That makes the band 0.53 eV wide at half its height in the cold, and 0.58 eV at 300 K. The two states' parabolas cross 1.8 eV up, which is the classical barrier to capture without light. Any error in HSE06's gap passes into these energies.", "The closed shell at a charge of +2 came out unstable beside a stable open one, from whose structure it wasn't started. So a lower form or spin of it may have been missed, and its energy and levels aren't settled. A hole traps itself beside it by 0.55 eV, and in the perfect crystal by 0.61 eV, both by VASP, so the defect hardly binds it, and the energy and levels at a charge of +1 aren't counted.", "A localised carrier's energy is from an orbital of the distorted cell without it, and moves with its band edge from r²SCAN to HSE06.", "O₂ is taken as no richer than at 1000 K and 1 bar, and all else is at 0 K. With the Fermi level near enough to the valence-band top its energy may be below zero, and if so it would form until it had pushed the Fermi level back.", "Its structure at a charge of +2 isn't described here, and may differ by bonds that are broken or made. An electron that might trap itself beside it wasn't sought. Only the nearest neighbours are listed, so longer bonds may be left out. In such a compound of Nb, HSE06's gap may be too wide as well as too narrow, and the levels' depths err with it. The edges' error also passes into the formation energies of charged states, and of those with a shallow or localised carrier.", "At one or more charges, the potentials at the distant atoms, on which the correction for the supercell's size is aligned, disagree among themselves. So that correction is unusually uncertain there, and the values that it's likeliest to spoil aren't given.", "With two or more holes, this defect may have a lower structure than the search found, since the atoms around it can then bond or move in more ways than were tried. So the values that this is likeliest to change aren't given, and the others are for the structures that were found."]}, "run_times": {"this_property": ["Our DFT code, r²SCAN single point (38 atoms, 18 k-points): 18 s on 4 vCPUs (AMD EPYC).", "Our DFT code, HSE06 single point with band energies (38 atoms, 18 k-points, bands at 1 k-point): 8.9 min on 16 vCPUs (Intel Xeon).", "Our DFT code, r²SCAN single point with band energies (38 atoms, 36 k-points, bands at 4 k-points): 10 s on 16 vCPUs (AMD EPYC).", "Our DFT code, r²SCAN DFPT Γ-point phonons, permittivity and Born charges with their ground state (38 atoms, 24 k-points, further k-points of its own for the field's response): 11 s on one H100 GPU.", "pydefect, finite-size charge corrections, 27 runs: 2 to 4 s each on 4 vCPUs, summing to 69 s.", "Our DFT code, r²SCAN single point, 5 runs (76 atoms, 1 k-point): from 26 s (charged cell) to 1.9 min (spin-polarised, charged cell) on 4 vCPUs (Intel Xeon), summing to 4.4 min.", "Our DFT code, r²SCAN single point with band energies (38 atoms, 36 k-points, bands at 12 k-points): 2.5 min on 4 vCPUs (Intel Xeon).", "Its runs, timed or not, include those on the perfect crystal, and any on an element, but not those behind its hull of competing phases."]}}